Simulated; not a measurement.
{"step": "CH3CH2CH2CH3* → CH3CH2CH2CH2* + H*", "face": "NiSi(010)", "about": "Part of a network of reactions for the thermal atomic layer deposition of NiSi on itself. The slab was cut from the crystal at rev-vdW-DF2's lattice (a = 5.156, b = 3.364, c = 5.600 Å), and is 6.7 Å thick, with its lowest 40% of atoms held and Ni and Si outermost. In rev-vdW-DF2 its surface energy is 16% above that of the lowest face that was tried, (111), at chemical potentials midway between those of the film's equilibria with its two neighbouring solids. In rev-vdW-DF2's tests of this slab with Cl, CO and an adatom, a finer k-mesh than the energies' moved an energy of adsorption by up to 0.01 eV (0.9%), a wider cell (where the site was the same) by 0.05 eV (3.9%), and more held layers by 0.03 eV (2.3%), where the percentages are of those energies' mean size. Large adsorbates in the wide cell also shift the top atoms sideways, by up to 0.5 Å, which those tests don't cover. ", "method": "Plane-wave PAW DFT in our DFT code. rev-vdW-DF2 made the structures and vibrations, from starts that learned potentials proposed, and r²SCAN+rVV10, optB88-vdW and RPBE are single points on those structures. optB88-vdW is close kin to rev-vdW-DF2, so their agreement shows little, and RPBE has no dispersion, so it binds large fragments too weakly. A star marks what is adsorbed. Each fragment is alone in its cell on a clean face, where a film that grows is crowded and rough. Energies are electronic, with no zero-point energy unless they say so. The slab is Ni40Si40, with its lowest 32 atoms held, in a cell of 1.16 nm² by 25 Å, with a dipole correction. Its k-mesh is 2×2 shifted for structures and 3×3 shifted for energies, which are extrapolated from a Gaussian smearing of 0.2 eV. Each energy had a search for lower electronic states. rev-vdW-DF2's also tested for a magnet, and the other methods have spin only where it found one. Wavenumbers are with the slab held still, so by the reduced mass the stretch of a bond to one of its atoms is too low, by up to about half where that atom is much the lighter. Reactants and products are each at their lowest found, and apart, from runs that aren't among those timed here. Free molecules and solids were relaxed in rev-vdW-DF2 too, in cells and meshes of their own, and each method has one cutoff for them and the slab. Atoms count as bonded within 1.22 times the sum of their covalent radii plus 0.1 Å, and hollows of different stacking aren't told apart.", "search": "The learned potential PET-MAD began 18 scans and 40 guesses with the bonds half made, and refined the lowest, which it also tried at 24 other places. Another learned potential climbed from 32 copies of the lowest tops. DFT tried 4 of the lowest paths, and a lower one may exist. Moves between sites and conformers are taken to be faster than the step. One calculator jumped between all these structures, which is the likely cause of any warning on its trajectory's energy.", "known_errors": ["Against 15 barriers of small molecules on Ru, Rh, Ir and NiAl, derived from measurements (three are those of functionals that match molecular beams, one of them RPBE), the mean absolute error was 0.41 eV (46% of the mean size) in rev-vdW-DF2, 0.50 (55%) in r²SCAN+rVV10, 0.35 (39%) in optB88-vdW and 0.16 (18%) in RPBE. On average rev-vdW-DF2 put the 7 from the gas 0.56 eV (77%) too low, the 5 splittings on the surface 0.29 eV (31%) too low and the 3 recombinations 0.28 eV (22%) too high. In rev-vdW-DF2, 29 differences between them of over 0.2 eV (0.87 on average) were 58% off, and 86% had the right sign. So rev-vdW-DF2 missed our pass mark (0.2 eV and 25%, with differences under 50% off and 85% right in sign). RPBE met it. Trends between faces are barely tested. No measured case had a halogen, a precursor or a large ligand, or was on Mo or a silicide.", "A random 162 steps were searched again on PET-MAD alone, about three times as hard and from another seed. In rev-vdW-DF2 its top was over 0.1 eV lower (about 14% of a typical barrier) in 24, and that much higher in 11. Only 10 of the lower ones were converged saddles that lead to the products, and those were at most 0.5 eV lower.", "As a test of the program alone, VASP made r²SCAN+rVV10 single points on the same structures for 1099 steps of smaller fragments without spin. Its barriers differed from our DFT code's by a mean 0.004 eV (0.6% of their mean size), and by at most 0.03."], "outcome": "The top is a saddle that was converged on DFT's forces, with a negative curvature along its mode. DFT relaxations from its two sides gave the structures before and after it. Those could stop at 0.05 eV/Å, so either may be a shelf and no true minimum.", "top_above_the_reactants_eV": {"rev-vdW-DF2": 1.23, "r²SCAN+rVV10": 1.17, "optB88-vdW": 1.34, "RPBE": 1.51, "range": "0.34 eV, 26% of their mean size (0.17 eV without RPBE)"}, "top_above_the_free_molecule_eV": {"rev-vdW-DF2": 0.83, "r²SCAN+rVV10": 0.72, "optB88-vdW": 0.86, "RPBE": 1.77, "range": "1.05 eV, 100% of their mean size (0.14 eV without RPBE)", "signs": "agree"}, "reaction_energy_eV": {"rev-vdW-DF2": -0.58, "r²SCAN+rVV10": -0.85, "optB88-vdW": -0.53, "RPBE": -0.27, "range": "0.58 eV, 104% of their mean size (0.32 eV without RPBE)", "signs": "agree"}, "rates": {"about": "By transition-state theory, at kT/h over the highest in free energy of the top and the two sides, with no tunnelling, diffusion or count of equivalent paths. Where two fragments meet, a constant is per site, and is to be multiplied by both coverages. The adsorbate's atoms vibrate harmonically on a rigid slab, with imaginary modes and those under 50 cm⁻¹ raised to that, which understates the entropy of what is loosely bound.", "°C": [200, 300, 400], "forward": {"rev-vdW-DF2_zero_point_change_to_the_top_eV": -0.16, "rev-vdW-DF2_prefactor_over_the_top_at_300_°C_per_s": "2.9e+11", "log10_rate_constant_per_s": {"rev-vdW-DF2": [0.1, 2.1, 3.5], "r²SCAN+rVV10": [0.8, 2.6, 4.0], "optB88-vdW": [-1.1, 1.1, 2.6], "RPBE": [-2.9, -0.4, 1.4], "range": [3.7, 3.0, 2.6], "range_without_RPBE": [1.9, 1.5, 1.4]}}, "backward": {"rev-vdW-DF2_zero_point_change_to_the_top_eV": -0.07, "rev-vdW-DF2_prefactor_over_the_top_at_300_°C_per_s": "1.1e+13", "log10_rate_constant_per_s": {"rev-vdW-DF2": [-5.4, -2.2, 0.1], "r²SCAN+rVV10": [-7.7, -4.0, -1.5], "optB88-vdW": [-6.2, -2.8, -0.4], "RPBE": [-5.1, -1.9, 0.3], "range": [2.6, 2.1, 1.8], "range_without_RPBE": [2.3, 1.8, 1.6]}}, "from_the_gas": {"about": "Of an ideal gas that is trapped at every collision, and then either leaves or takes this step, on 15 sites a nm².", "collisions_per_site_and_s_at_10_Pa": [11000.0, 9600.0, 8900.0], "log10_chance_per_collision": {"rev-vdW-DF2": [-11.5, -10.1, -9.1], "r²SCAN+rVV10": [-10.4, -9.2, -8.3], "optB88-vdW": [-11.8, -10.3, -9.3], "RPBE": [-21.5, -18.4, -16.1], "range": [11.1, 9.2, 7.8], "range_without_RPBE": [1.4, 1.1, 1.0]}}}, "in_rev-vdW-DF2": {"apart": {"CH3CH2CH2CH3*": "no bond to the slab", "CH3CH2CH2CH2*": "C to 1 Si", "H*": "H to 1 Si"}, "along_the_path": {"before": {"eV_against_the_top_on_the_structures_mesh": -1.23, "parting_C1–H3_Å": 1.1, "bonded": "no bond to the slab"}, "top": {"eV_against_the_top_on_the_structures_mesh": 0.0, "parting_C1–H3_Å": 1.4, "bonded": "C to 1 Si; H to 1 Si"}, "after": {"eV_against_the_top_on_the_structures_mesh": -1.76, "parting_C1–H3_Å": 2.89, "bonded": "C to 1 Si; H to 1 Si"}}, "at_the_top": {"bonds_to_the_slab_Å": {"C1–Si(s)": [2.24], "H3–Si(s)": [1.87]}, "own_bonds_Å": {"C1–H3": 1.4, "C1–C5": 1.53, "C5–C8": 1.52, "C8–C11": 1.52}, "bader_charge_e": -0.25, "bader_charges_e": {"C1": -0.39, "C5": 0.06, "C8": 0.04, "C11": 0.03}, "work_function_eV": {"clean": 5.01, "with_it": 4.38}, "largest_move_of_a_slab_atom_Å": 0.16, "wavenumbers_cm-1": "1343i 29 53 103 134 137 211 249 261 358 442 591 742 812 846 907 968 986 1046 1068 1128 1167 1209 1226 1248 1274 1328 1363 1378 1389 1427 1444 1446 2637 2829 2912 2935 2939 2957 2958 3001 3008", "structure_Å": "C1 0.00 0.00 2.04; H2 0.59 -0.94 2.13; H3 -0.34 1.00 1.12; H4 -1.05 -0.31 2.14; C5 0.47 0.99 3.11; H6 -0.24 1.84 3.14; H7 0.43 0.50 4.10; C8 1.87 1.53 2.86; H9 2.60 0.70 2.84; H10 1.89 1.98 1.83; C11 2.31 2.61 3.84; H12 1.62 3.47 3.81; H13 2.33 2.22 4.87; H14 3.32 2.98 3.59; Si(s) 0.91 -0.12 0.00; Si(s) -1.15 2.34 0.10"}}, "notes": ["In RPBE the reactant lies above the free molecule at this structure, so that method's rates here mean little.", "No barrier was sought between the gas and its adsorbed state."], "run_times": ["a search for a fragment's poses with the learned potential PET-MAD (94 atoms): 794 s on 16 vCPUs (AMD EPYC).", "a search for a step's saddles with the learned potential PET-MAD (94 atoms): 3,117 s on 16 vCPUs (Intel Xeon).", "rev-vdW-DF2 search for a saddle and its ends in our DFT code, with the learned potential PET-MAD choosing the steps, 2 runs (94 atoms): 922 to 999 s each on 16 vCPUs (AMD EPYC, Intel Xeon).", "rev-vdW-DF2 relaxation of a slab in our DFT code (80 atoms): 40 s on 16 vCPUs (Intel Xeon).", "rev-vdW-DF2 single point on a slab in our DFT code, with a search for lower electronic states, 3 runs (80 to 94 atoms): 38 to 545 s each on 16 vCPUs (Intel Xeon).", "r²SCAN+rVV10 single point on a slab in our DFT code, with a search for lower electronic states, 2 runs (80 to 94 atoms): 221 to 477 s each on 16 vCPUs (Intel Xeon).", "optB88-vdW single point on a slab in our DFT code, with a search for lower electronic states, 2 runs (80 to 94 atoms): 35 to 65 s each on 16 vCPUs (AMD EPYC).", "RPBE single point on a slab in our DFT code, with a search for lower electronic states, 2 runs (80 to 94 atoms): 28 to 64 s each on 16 vCPUs (AMD EPYC, Intel Xeon).", "searches for saddles and their ends with a learned potential, and not DFT (94 atoms): 26 s on one shared H100.", "rev-vdW-DF2 force constants of an adsorbate by finite differences in our DFT code, 3 runs (94 atoms): 427 to 819 s each on 16 vCPUs (AMD EPYC, Intel Xeon)."]}